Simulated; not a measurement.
{"formula": "FeCoRh4", "space_group": "P4/mmm", "property": "orbital make-up of the electronic states", "method": {"name": "r²SCAN, with Löwdin's projections of the states", "program": "our DFT code", "known_error": "In our tests on 61 crystals, our DFT code and VASP agreed within 0.05 eV on a centre and 1 point on a share nine times in ten, but another choice of orbitals often changes a share by 10 to 60% of itself, and typically moves a centre by 0.1 eV, or by 0.3 for an early metal's d and 0.7 for a metal's p."}, "notes": ["Our DFT code projects the states on free atoms' orbitals, made orthogonal by Löwdin's method, and our own script averages over energy, so counts and shares are approximate.", "A shell's centre is the mean energy of the middle 80% of its filled states, over all its element's atoms, and its marks are the means around their 10% and 90% points. Its count includes its share of the bonds, so a formally empty shell has one too.", "Energies are from the Fermi level, and states are counted down to −12 eV. A shell may have gaps between its marks, so its centre is a mean and needn't be a level. Weight in a distant band can pull a mark far out, and the centre too.", "Densities of states are of both spins, and are converged to about 5%, except beside narrow peaks and in dips. Those at the Fermi level are averaged over about 0.1 eV, so beside a steep edge they take in its tail.", "The rest of the states lies in shells that aren't named, such as most elements' outer s, or in no orbital, as between the atoms. Most metals' empty p shells aren't projected on, so their neighbours' counts and shares take in part of that weight.", "The remaining notes are on the crystal's structure and ground state.", "r²SCAN puts the magnetic metals Cr, Fe and Co too low in energy beside many of their compounds, so one that has been made can seem unstable, most of all where that element is among its competing phases.", "r²SCAN can give a metal moments that are too large, or that the real one lacks, and can choose the wrong order."], "caution": "The crystal's structure or ground state is in some doubt; see the notes after the results.", "values": {"filled_shells": {"Fe 3d": {"electrons_per_atom": 6.5, "centre_eV": -3.65, "lower_mark_eV": -5.4, "upper_mark_eV": -1.1}, "Co 3d": {"electrons_per_atom": 7.6, "centre_eV": -2.98, "lower_mark_eV": -5.1, "upper_mark_eV": -0.7}, "Rh 4d": {"electrons_per_atom": 8.3, "centre_eV": -2.91, "lower_mark_eV": -5.3, "upper_mark_eV": -0.6}}, "states_at_the_fermi_level_per_eV_per_atom": 1.13, "mean_states_per_eV_per_atom_in_ranges_from_the_fermi_level": {"−1.5 to 0 eV": 1.29, "−0.3 to 0 eV": 1.23, "0 to 0.3 eV": 0.94, "0 to 1.5 eV": 1.14}, "shares_at_the_fermi_level_percent": {"Rh 4d": 72, "Co 3d": 13, "Fe 3d": 8, "the rest": 7}, "states_at_the_fermi_level_per_eV_per_atom_of_its_element": {"Fe 3d": 0.55, "Co 3d": 0.87, "Rh 4d": 1.22}}, "structure": {"cell": {"a": 2.701, "c": 10.809}, "sites": [["Fe", "1a", 0, 0, 0], ["Co", "1d", 0.5, 0.5, 0.5], ["Rh", "2g", 0, 0, 0.3406], ["Rh", "2h", 0.5, 0.5, 0.1608]], "relaxed_in": "r²SCAN", "starting_structure": "a calculated one from the Alexandria database"}, "ground_state": {"method": "r²SCAN", "program": "our DFT code", "energy_above_hull_meV_per_atom": 74, "magnetic_order": "antiferromagnetic"}, "notes_on_the_results": {"notes": ["Within 1.5 eV of the Fermi level the density of states, per eV and atom and averaged over about 0.1 eV, is highest (1.72) at +1.10 eV. It stays above half of that from +0.33 to +1.43 eV. Within 1.5 eV of the Fermi level it is lowest (0.71) at the upper end of that range.", "The remaining notes are on the crystal's structure and ground state.", "The ground state leaves out spin–orbit coupling, which is strong on Rh, and can change or remove the moments, and with them the order and any gap."]}, "run_times": {"this_property": ["Our DFT code, r²SCAN single point with density of states (24 atoms, 243 k-points, 867-point k-mesh for the density of states, spin-polarised): 1.8 min on 16 vCPUs (Intel Xeon)."]}}